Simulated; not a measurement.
{"material": "amorphous SiO₂/largely crystalline HfO₂ with an oxide layer of 50% Nb and 50% Tm", "family": "dipole layers between amorphous silica and largely crystalline hafnia", "design": {"dopant": "Tm", "codopant": "Nb", "share": 50}, "added_cations_1e14_per_cm2": {"Nb": 3.63, "Tm": 3.63}, "method": "Learned potentials made this structure. NEP89 quenched the two films, and PET-MAD relaxed them, and then, with every mass set to 25 u, melted the middle of the stack at 5000 K, held it at 3200 K for 4.5 ps, cooled it to 1400 K in 9 ps and then to 100 K, and relaxed it. r²SCAN in our DFT code at 500 eV (PAW, Γ point, dipole correction) then relaxed it for up to 12 steps, towards 0.12 eV/Å. Atoms tagged 0 stayed where the potentials put them, and those tagged 2 moved as one body. The undoped stacks' and crystalline oxides' values were calculated beforehand in our DFT code, with the same PAW files. A threshold shift is the vacuum step of a blank, which is the same stack with a layer of HfO₂, less this stack's. The learned potential is poor for open 4f shells, so it melted Lu in place of Tm, and only the DFT relaxation tells the two apart. There Tm is trivalent, with its 4f electrons held in the core, so their levels are left out of the gap.", "check_against_measurements": "This method missed its check: for six elements, differences between mean shifts were 0.32 V off, where 0.25 was allowed and predicting no change gives 0.44. That supports a large change's direction, and not its size. The other quantities are unchecked. No measured shift was compared for Nb. No measured shift was compared for Tm.", "limits": "There is no silicon channel, gate metal or fixed charge, and the layer was put at the interface by hand. The potentials have no explicit long-range electrostatics. PET-MAD's energies favour large dipoles more than r²SCAN's do, so it probably exaggerates differences between layers. The slab's free faces can set its gap. The melt's height is fixed by an assumed volume for each oxide, which the added thickness mostly repeats.", "note": "This is one small glass. Its step scatters from glass to glass by 0.6 to 1.2 V, depending on the layer, so only the mean of many is a prediction. A state's shares are as our DFT code divides it among the atoms, and another division would give other shares.", "caution": "Some of these results are doubtful; see the notes after them.", "zero_of_the_shifts": "The blank only adds HfO₂ to HfO₂, which should shift nothing, yet its vacuum step lies 0.26 ± 0.05 V from that of the stack with no layer, for an unknown cause. So the zero of these shifts is unsure by about that much, and those from the blank were mostly more negative than the measured ones. This layer's mean shift is negative from the blank and positive from the stack with no layer, so the calculation doesn't show which way it moves a threshold.", "threshold_shift_of_all_cells_V": {"mean": -0.153, "standard_error": 0.073, "cells": 128, "mean_from_the_stack_with_no_layer": 0.112}, "r2SCAN": {"vacuum_step_hafnia_less_silica_eV": -2.486, "slab_gap_eV": 2.981, "highest_filled_state_shares": {"O": 0.94, "Si": 0.04, "Hf": 0.0, "Tm": 0.01, "Nb": 0.01}, "lowest_empty_state_shares": {"O": 0.4, "Si": 0.01, "Hf": 0.1, "Tm": 0.02, "Nb": 0.48}, "threshold_shift_V": 0.915, "largest_force_left_eV_per_angstrom": 0.632, "dopants": {"Nb": {"effective_coordination_number": 4.18, "oxygen_bond_angstrom": 1.898, "share_of_its_oxygens_on_Si": 0.29, "share_of_its_oxygens_on_Hf": 0.29}, "Tm": {"effective_coordination_number": 5.02, "oxygen_bond_angstrom": 2.198, "share_of_its_oxygens_on_Si": 0.25, "share_of_its_oxygens_on_Hf": 0.4}}, "Si_O_Si_bridges": 44, "oxygens_on_one_Si": 8, "O_O_bonds": 0}, "structure_from_the_learned_potentials": {"cell_angstrom": [10.5, 10.5, 29.0], "elements": "O Si Si O O Si Si O O Si O O O O O O Si Si O O O O O Si O O O O O Si O O Si Si Si O O O O O Si O Si O O Si O Si O O O O O O Si Si Si O Si O Si O O O O O Si Si Si O O O O O O O Hf O O Hf Hf O Hf O Hf O O Hf O O O Hf O O Hf O Hf O O Hf O O O O Hf O O O Hf Hf O O O Hf O Hf O Hf O O O Hf O Hf O Hf O O O Hf O O Hf O O Hf O Hf O O O Hf O O Tm Nb O O O Nb Nb O O O O O Tm O O O O O Tm O Tm O O Nb", "tags": "011101101001001000001100111100000101100011010011010001100011010011011000122121121211212112122221111211222212211222212111211221121211122122112122111111111111111111111111", "positions_angstrom": [[3.617, 1.126, 7.158], [10.422, 2.018, 11.383], [5.103, 0.938, 12.958], [3.725, 8.012, 14.814], [2.63, 7.328, 5.331], [7.843, 0.69, 11.51], [2.694, 1.211, 11.178], [6.095, 4.151, 5.568], [4.726, 9.92, 13.126], [1.507, 3.139, 5.954], [9.418, 0.23, 5.785], [1.88, 8.125, 9.78], [2.141, 4.634, 5.715], [0.182, 6.115, 5.777], [6.168, 3.264, 9.986], [10.441, 2.784, 5.621], [6.279, 2.517, 5.758], [1.749, 6.162, 6.107], [7.219, 9.412, 6.636], [8.988, 1.961, 7.708], [2.689, 10.132, 11.04], [9.122, 1.45, 12.161], [2.459, 2.173, 5.057], [8.832, 9.543, 6.737], [6.492, 1.193, 12.201], [4.975, 8.09, 11.127], [6.405, 7.778, 14.311], [0.317, 5.857, 10.547], [9.32, 8.074, 6.341], [2.61, 7.685, 8.426], [4.846, 8.746, 6.098], [6.202, 2.205, 7.357], [6.778, 5.261, 6.558], [6.747, 4.669, 10.709], [9.443, 6.507, 6.713], [10.374, 1.384, 9.866], [8.022, 9.619, 11.789], [1.699, 2.822, 7.548], [9.465, 6.393, 8.344], [7.808, 2.2, 5.306], [9.163, 8.48, 11.765], [5.966, 5.985, 10.143], [3.26, 8.761, 5.874], [8.767, 7.47, 10.587], [5.09, 1.649, 5.041], [9.194, 1.832, 6.083], [2.848, 1.753, 9.679], [1.762, 8.824, 11.23], [9.324, 9.931, 8.236], [7.838, 0.917, 9.898], [3.969, 6.852, 8.74], [2.619, 8.9, 7.352], [6.53, 4.688, 8.058], [0.169, 9.079, 11.544], [1.001, 4.82, 11.629], [3.077, 2.262, 8.185], [6.088, 8.315, 7.004], [6.265, 6.781, 6.514], [9.35, 6.104, 9.936], [1.354, 1.57, 11.993], [3.602, 1.123, 5.527], [3.96, 1.784, 12.09], [8.343, 5.433, 6.214], [1.749, 6.509, 7.714], [5.133, 1.685, 14.421], [8.094, 9.132, 16.239], [5.746, 3.326, 8.435], [9.14, 0.911, 8.927], [5.232, 7.333, 9.707], [5.972, 8.356, 8.636], [3.092, 10.142, 5.024], [4.138, 3.494, 8.285], [3.879, 0.704, 18.265], [0.208, 7.85, 21.953], [0.257, 9.601, 23.907], [9.186, 7.579, 18.192], [1.623, 9.599, 22.432], [6.539, 0.716, 18.341], [4.08, 6.16, 20.071], [6.872, 2.592, 22.451], [10.406, 7.807, 19.864], [5.461, 0.847, 21.962], [7.749, 2.59, 18.466], [4.096, 2.534, 20.015], [9.464, 4.343, 23.543], [6.503, 4.376, 18.431], [8.316, 9.597, 23.973], [10.381, 4.324, 19.833], [1.095, 4.655, 18.259], [7.983, 4.342, 22.164], [6.58, 6.147, 20.294], [6.872, 6.093, 22.451], [3.059, 9.597, 23.967], [8.318, 6.096, 23.973], [1.623, 2.598, 22.43], [6.62, 9.536, 20.238], [5.258, 7.871, 19.847], [3.63, 4.404, 18.354], [1.28, 7.819, 18.3], [6.875, 9.594, 22.446], [9.317, 9.564, 19.851], [5.351, 10.086, 16.242], [5.502, 2.592, 23.923], [5.456, 4.342, 21.964], [1.622, 6.099, 22.432], [2.738, 7.85, 22.148], [9.255, 6.036, 20.104], [7.986, 7.844, 22.159], [9.462, 7.845, 23.542], [5.155, 4.359, 19.879], [10.429, 7.468, 15.324], [5.458, 7.838, 21.964], [8.316, 2.592, 23.976], [9.464, 0.846, 23.541], [5.503, 6.091, 23.923], [2.601, 9.564, 18.724], [0.206, 4.348, 21.951], [5.269, 0.752, 19.888], [6.795, 2.404, 16.575], [6.55, 7.811, 18.219], [0.259, 2.598, 23.908], [2.717, 2.44, 18.583], [6.601, 2.538, 20.234], [4.205, 4.346, 23.545], [5.501, 9.595, 23.914], [2.577, 6.178, 18.686], [1.342, 6.153, 20.316], [2.74, 0.847, 22.146], [9.29, 2.604, 19.946], [4.205, 7.846, 23.545], [4.034, 9.548, 20.153], [3.838, 7.922, 18.161], [10.4, 0.872, 19.74], [2.736, 4.351, 22.149], [0.258, 6.096, 23.909], [7.937, 9.608, 18.317], [0.211, 0.852, 21.951], [4.206, 0.845, 23.543], [9.025, 0.883, 18.148], [1.346, 2.636, 20.177], [7.989, 0.845, 22.156], [7.769, 6.043, 18.602], [3.06, 2.598, 23.959], [3.059, 6.1, 23.964], [10.387, 6.106, 16.896], [3.687, 4.613, 16.124], [9.021, 4.422, 18.111], [2.24, 5.887, 16.382], [2.405, 8.107, 12.511], [5.282, 1.393, 16.287], [8.437, 7.739, 15.049], [3.696, 2.62, 16.66], [4.13, 6.235, 12.998], [8.232, 6.259, 16.186], [10.42, 3.596, 11.505], [0.976, 5.451, 13.118], [4.176, 4.186, 12.431], [6.257, 4.441, 12.199], [3.45, 4.114, 14.431], [5.106, 5.702, 16.255], [8.309, 4.91, 10.315], [2.491, 4.364, 11.234], [5.266, 7.921, 16.228], [9.002, 7.775, 13.216], [1.834, 6.965, 14.174], [1.387, 0.788, 18.321], [1.326, 9.561, 20.281], [4.747, 7.941, 13.104]]}, "structure_after_r2SCAN": {"cell_angstrom": [10.5, 10.5, 29.0], "elements": "O Si Si O O Si Si O O Si O O O O O O Si Si O O O O O Si O O O O O Si O O Si Si Si O O O O O Si O Si O O Si O Si O O O O O O Si Si Si O Si O Si O O O O O Si Si Si O O O O O O O Hf O O Hf Hf O Hf O Hf O O Hf O O O Hf O O Hf O Hf O O Hf O O O O Hf O O O Hf Hf O O O Hf O Hf O Hf O O O Hf O Hf O Hf O O O Hf O O Hf O O Hf O Hf O O O Hf O O Tm Nb O O O Nb Nb O O O O O Tm O O O O O Tm O Tm O O Nb", "tags": "011101101001001000001100111100000101100011010011010001100011010011011000122121121211212112122221111211222212211222212111211221121211122122112122111111111111111111111111", "positions_angstrom": [[3.617, 1.126, 7.158], [10.493, 1.994, 11.342], [5.168, 0.796, 12.971], [3.51, 7.752, 14.694], [2.63, 7.328, 5.331], [7.918, 0.699, 11.539], [2.742, 1.125, 11.17], [6.095, 4.151, 5.568], [4.81, 9.784, 13.157], [1.507, 3.139, 5.954], [9.418, 0.23, 5.785], [1.804, 8.147, 9.729], [2.141, 4.634, 5.715], [0.182, 6.115, 5.777], [6.116, 3.31, 10.01], [10.441, 2.784, 5.621], [6.279, 2.517, 5.758], [1.749, 6.162, 6.107], [7.219, 9.412, 6.636], [8.988, 1.961, 7.708], [2.671, 10.04, 11.153], [9.205, 1.461, 12.171], [2.459, 2.173, 5.057], [8.832, 9.543, 6.737], [6.574, 1.149, 12.291], [4.844, 8.144, 11.013], [6.328, 7.66, 14.374], [0.383, 5.875, 10.542], [9.32, 8.074, 6.341], [2.61, 7.685, 8.426], [4.846, 8.746, 6.098], [6.202, 2.205, 7.357], [6.778, 5.261, 6.558], [6.846, 4.682, 10.702], [9.443, 6.507, 6.713], [10.423, 1.306, 9.853], [8.103, 9.625, 11.8], [1.699, 2.822, 7.548], [9.465, 6.393, 8.344], [7.808, 2.2, 5.306], [9.155, 8.415, 11.806], [6.017, 6.014, 10.197], [3.26, 8.761, 5.874], [8.797, 7.44, 10.595], [5.09, 1.649, 5.041], [9.194, 1.832, 6.083], [2.884, 1.672, 9.672], [1.735, 8.737, 11.206], [9.324, 9.931, 8.236], [7.873, 0.956, 9.933], [3.969, 6.852, 8.74], [2.619, 8.9, 7.352], [6.53, 4.688, 8.058], [0.197, 8.963, 11.695], [1.077, 4.799, 11.58], [3.077, 2.262, 8.185], [6.088, 8.315, 7.004], [6.265, 6.781, 6.514], [9.412, 6.095, 9.919], [1.421, 1.562, 11.976], [3.602, 1.123, 5.527], [4.052, 1.637, 12.048], [8.343, 5.433, 6.214], [1.749, 6.509, 7.714], [5.071, 1.552, 14.421], [7.941, 9.001, 16.231], [5.746, 3.326, 8.435], [9.15, 0.906, 8.921], [5.24, 7.316, 9.672], [5.972, 8.356, 8.636], [3.092, 10.142, 5.024], [4.138, 3.494, 8.285], [3.672, 0.518, 18.148], [-0.011, 7.631, 21.858], [0.038, 9.382, 23.813], [8.95, 7.386, 18.161], [1.404, 9.38, 22.338], [6.293, 0.454, 18.217], [3.855, 5.962, 19.969], [6.653, 2.373, 22.356], [10.194, 7.596, 19.775], [5.241, 0.628, 21.868], [7.548, 2.404, 18.382], [3.884, 2.312, 19.918], [9.244, 4.124, 23.448], [6.27, 4.178, 18.378], [8.097, 9.378, 23.878], [10.163, 4.114, 19.743], [0.853, 4.482, 18.159], [7.764, 4.123, 22.07], [6.356, 5.956, 20.209], [6.653, 5.874, 22.356], [2.839, 9.378, 23.872], [8.098, 5.878, 23.878], [1.404, 2.379, 22.335], [6.401, 9.321, 20.168], [5.038, 7.665, 19.746], [3.386, 4.184, 18.295], [1.064, 7.617, 18.225], [6.656, 9.375, 22.352], [9.126, 9.363, 19.78], [5.078, 9.875, 16.142], [5.283, 2.374, 23.828], [5.237, 4.123, 21.87], [1.402, 5.88, 22.338], [2.519, 7.631, 22.054], [9.037, 5.815, 20.028], [7.767, 7.625, 22.064], [9.243, 7.626, 23.448], [4.908, 4.154, 19.785], [10.234, 7.341, 15.379], [5.238, 7.619, 21.869], [8.097, 2.373, 23.881], [9.245, 0.627, 23.447], [5.283, 5.872, 23.829], [2.374, 9.356, 18.624], [-0.013, 4.129, 21.856], [5.062, 0.538, 19.783], [6.599, 2.221, 16.556], [6.319, 7.604, 18.132], [0.04, 2.38, 23.814], [2.512, 2.236, 18.477], [6.392, 2.293, 20.14], [3.986, 4.128, 23.45], [5.282, 9.376, 23.819], [2.359, 5.966, 18.578], [1.14, 5.932, 20.224], [2.521, 0.628, 22.052], [9.089, 2.4, 19.892], [3.986, 7.627, 23.45], [3.812, 9.345, 20.045], [3.612, 7.712, 18.061], [10.184, 0.67, 19.648], [2.517, 4.132, 22.054], [0.039, 5.878, 23.814], [7.744, 9.393, 18.235], [-0.008, 0.633, 21.856], [3.987, 0.626, 23.448], [8.799, 0.691, 18.1], [1.146, 2.443, 20.084], [7.77, 0.626, 22.061], [7.542, 5.839, 18.514], [2.84, 2.379, 23.865], [2.84, 5.881, 23.869], [10.136, 5.876, 16.791], [3.477, 4.409, 15.945], [8.782, 4.192, 18.046], [1.996, 5.653, 16.215], [2.433, 7.831, 12.369], [5.088, 1.172, 16.282], [8.155, 7.608, 14.997], [3.493, 2.445, 16.54], [4.579, 6.094, 12.804], [8.018, 6.097, 16.146], [10.516, 3.571, 11.374], [0.982, 5.37, 13.088], [4.383, 4.036, 12.245], [6.504, 4.372, 12.215], [3.474, 4.028, 14.221], [4.864, 5.493, 16.253], [8.384, 4.88, 10.243], [2.589, 4.392, 11.222], [5.026, 7.705, 16.145], [8.932, 7.686, 13.229], [1.519, 6.966, 14.208], [1.17, 0.577, 18.241], [1.126, 9.345, 20.2], [4.483, 7.846, 12.912]]}, "notes_on_the_results": {"known_limit": "Where our DFT code holds a lanthanide's 4f shell in the core, it uses pslibrary's PAW files with an added f projector. That projector was set by agreement with VASP, so a repeat in VASP isn't wholly independent. "}, "run_times": ["melt and quench of 2 cells with the learned potential PET-MAD, 64 runs (168 atoms): 2,195 to 6,364 s each on 4 vCPUs (AMD EPYC, Intel Xeon).", "r²SCAN relaxation in our DFT code, 128 runs (168 atoms): 156 to 834 s each on 16 vCPUs (AMD EPYC, Intel Xeon).", "HSE06 single point in our DFT code, 4 runs (168 atoms): 662 to 961 s each on 16 vCPUs (AMD EPYC)."]}